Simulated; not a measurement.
{"molecule": "TiO(OH)", "what": "The cross section and rate for the ionisation of hydroxooxotitanium by electrons, with its polarisability, in the gas", "formula": "HO2Ti", "ligands": {"OH": "hydroxo"}, "about": "Each species is calculated as one molecule in vacuum, in its lowest form found. Molecules are chosen to fill series, and some have never been made.", "series": ["The ions of MO(OH), in the gas", "The ions of Ti(O)X, in the gas", "The ions of TiO(OH)ₙ, in the gas"], "method": {"structure": "The lowest form found of the neutral, a doublet, from starts that the learned potential OrbMol-v2 proposed. It was relaxed in ωB97X-D3(BJ), in PySCF.", "cross_section": "The binary-encounter-Bethe (BEB) model of Kim and Rudd (Phys. Rev. A 50, 3954), a formula with no fitted constant, on the binding and kinetic energies of Hartree–Fock orbitals from PySCF 2.15.1. Those are in def2-TZVP. The level with the largest share (51%) of the orbital that ωB97X-D3(BJ)'s ion lacks is moved to ωB97M-V's vertical ionisation energy, as is any that lies above that, and the others keep Hartree–Fock's energies, which are often too deep. The rates depend strongly on those levels, so they're rougher than the peak. It's the total over all the ions that a collision gives, but leaves out excitation followed by autoionisation. Orbitals of like energies are listed together. Atoms beyond Ne have that basis uncontracted, and SBKJC core potentials, after Huo and Kim (Chem. Phys. Lett. 319, 576). Ionisation from those cores is left out.", "on_G₀W₀'s_levels": "The same sum, on ωB97X-D3(BJ)'s orbitals in that basis, with their binding energies from PySCF's G₀W₀ (density-fitted, by analytic continuation), and with no level moved. Each estimates a band of the photoelectron spectrum, without spin–orbit coupling, though beyond about 20 eV a real band often breaks up into satellites. Levels that DFT puts deeper than 40 eV only keep DFT's energies, and are marked so. A level's make-up is Löwdin's, in the free atoms' orbitals. Each spin has levels of its own, which only roughly stand for the ion's multiplets.", "dipole_and_polarisability": "ωB97M-V without its VV10 term, in PySCF, with all electrons in x2c-TZVPPall and diffuse functions. The polarisability is the electronic part alone, from the dipole in small static fields."}, "checks_against_measurements": ["On 1 measured peak cross section of a transition metal's compound, BEB on Hartree–Fock's levels is off by 0.30 Å² (2.0%), but that is too few to judge. BEB on G₀W₀'s levels is off by 9.7%.", "The rates, and the cross sections away from the peak, aren't checked.", "On 23 measured first photoelectron bands of transition metals' compounds (mostly closed shells), G₀W₀ is off by a mean of 0.25 eV (2.6%) and at most 0.7 eV, which passes the limit of 5% that was set beforehand. Their deeper levels aren't checked.", "On 16 measured polarisabilities (of hydrides, halides, three metallocenes and OsO4), ωB97M-V is off by a mean of 0.31 Å³ (3.6%), which passes the limit of 6% that was set beforehand, as do its trends. It had no case like this one, so this counts as unchecked."], "doubts": ["Some of these results are doubtful; see the notes after them."], "vertical_ionisation_energy_eV": {"ωB97M-V": 7.92, "PBE0-D3(BJ)": 7.86, "r²SCAN-D4": 7.63, "B2GP-PLYP-D3(BJ)": 7.38, "CCSD(T)": 7.46}, "Hartree–Fock_orbitals_[binding_eV,kinetic_eV,electrons]": [[10.6, 72.6, 1, "moved to the ionisation energy"], [11.1, 54.5, 1], [11.5, 69.5, 1], [11.7, 56.3, 2], [12.0, 71.3, 1], [12.1, 83.9, 1], [13.0, 56.8, 3], [13.4, 63.8, 1], [17.7, 54.7, 2], [30.3, 82.8, 1], [30.9, 84.2, 1], [34.4, 74.2, 2], [47.9, 65.3, 2], [50.4, 63.0, 2], [51.4, 65.4, 2], [78.8, 36.8, 1], [80.8, 36.8, 1], [557.6, 794.5, 4]], "BEB_cross_section_Å²": {"8 eV": 0.00466, "10 eV": 0.135, "12 eV": 0.327, "15 eV": 1.21, "20 eV": 2.7, "30 eV": 4.72, "50 eV": 6.51, "70 eV": 7.12, "100 eV": 7.22, "200 eV": 6.16, "500 eV": 3.85, "1000 eV": 2.4}, "its_peak": {"eV": 89, "Å²": 7.25}, "BEB_rate_coefficient_for_Maxwellian_electrons_m³_per_s": {"kT = 2 eV": {"value": 2.3e-16, "with_the_methods'_highest_and_lowest_ionisation_energies": [2.3e-16, 2.9e-16]}, "kT = 3 eV": {"value": 1.7e-15, "with_the_methods'_highest_and_lowest_ionisation_energies": [1.7e-15, 1.9e-15]}, "kT = 5 eV": {"value": 1e-14, "with_the_methods'_highest_and_lowest_ionisation_energies": [1e-14, 1.1e-14]}, "kT = 10 eV": {"value": 4.9e-14, "with_the_methods'_highest_and_lowest_ionisation_energies": [4.9e-14, 5.1e-14]}}, "on_G₀W₀'s_levels": {"G₀W₀_levels_[binding_eV,kinetic_eV,electrons,make-up]": [[7.6, 95.1, 1, "83% Ti 3d"], [10.7, 73.0, 2, "82% O 2p"], [10.8, 60.1, 4, "85% O 2p"], [11.6, 60.2, 4, "82% O 2p"], [16.1, 57.2, 2, "71% O 2p"], [26.0, 85.4, 2, "84% O 2s"], [29.5, 74.9, 2, "75% O 2s"], [42.1, 64.5, 2, "100% Ti 3p", "DFT's"], [43.6, 63.7, 4, "96% Ti 3p", "DFT's"], [68.1, 36.4, 2, "98% Ti 3s", "DFT's"], [521.5, 793.9, 4, "100% O 1s", "DFT's"]], "BEB_cross_section_Å²": {"8 eV": 0.0195, "10 eV": 0.134, "12 eV": 0.556, "15 eV": 1.72, "20 eV": 3.43, "30 eV": 5.62, "50 eV": 7.58, "70 eV": 8.22, "100 eV": 8.28, "200 eV": 7.0, "500 eV": 4.35, "1000 eV": 2.7}, "its_peak": {"eV": 86, "Å²": 8.33}, "BEB_rate_coefficient_for_Maxwellian_electrons_m³_per_s": {"kT = 2 eV": 3.2e-16, "kT = 3 eV": 2.2e-15, "kT = 5 eV": 1.3e-14, "kT = 10 eV": 6e-14}, "agreement": "Its first level, at 7.63 eV, is 4% below ωB97M-V's vertical ionisation energy. Its peak is 15% above that on Hartree–Fock's levels, and its rate at kT = 3 eV is 36% above theirs."}, "in_ωB97M-V": {"dipole_moment_D": 4.06, "mean_polarisability_Å³": "It has no value, since the dipole didn't change linearly with the field."}, "atoms_in_ωB97X-D3(BJ)_Å": "Ti 0.000 0.000 0.000; O -0.337 1.338 -0.862; O 0.697 -0.377 1.703; H 1.041 -0.043 2.528", "notes_on_the_results": {"doubts": ["ωB97M-V is 0.46 eV from CCSD(T) for the vertical ionisation energy, so the main value is unsure."]}, "run_times": ["ωB97X-D3(BJ) relaxations of a neutral species, with its vibrations, and its single points in four functionals and with spin–orbit coupling, and its ions at that structure, its Hartree–Fock orbitals and its dipole in small fields, in PySCF (4 atoms): 351 s on 4 vCPUs (Intel Xeon).", "ωB97X-D3(BJ) single points of a neutral and its cation, with the neutral's Hartree–Fock orbitals and G0W0 levels, in PySCF (4 atoms): 32 s on 4 vCPUs (Intel Xeon)."]}